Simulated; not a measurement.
{"material": "amorphous Tm₂O₃ on Ge", "family": "amorphous insulators on silicon, germanium and other cubic channels", "design": {"channel": "Ge", "host": "Tm", "guest": null, "share": 0.4, "nitrogen": 0}, "what": "one periodic stack of amorphous Tm₂O₃ and Ge(001), with two interfaces", "formula": "Tm48Ge88O88", "method": "A stack is periodic, with two abrupt interfaces on Ge(001), and has no native oxide, interlayer, hydrogen or fixed charge. The insulator has just enough extra anions to take the electrons of the faces' cut bonds. The insulator was melted and quenched between the faces by the learned potential PET-MAD, with every mass set to 25 u, under restraints that keep the channel whole, its back bonds free of anions, the anions apart and the film unpolarised. Then r²SCAN relaxed it for up to about eight steps at one k-point, with the channel's inner planes held, and lined up the two sides by the potentials at their atoms. The insulator's edges are medians over 6 cells of the glass alone, which PET-MAD quenched and r²SCAN relaxed. They are from PBE0 with 1/ε∞ of exact exchange, in one snapshot of PET-MAD's zero-point and 300 K vibrations. The channel's edges are HSE06's at r²SCAN's lattice, with the valence edge raised as spin–orbit coupling raises r²SCAN's. The code is our DFT code, but for the channel's lattice and spin–orbit shift and the glass's ε∞, which are VASP's.", "check_against_measurements": {"summary": "This method failed its check, against internal photoemission from one group on 12 channels and photoemission from seven groups on silicon. Between channels, a change in the insulator's conduction edge over the channel's valence edge was 0.68 eV off (root mean square), where 0.5 was allowed and predicting no change gives 0.70. A change of insulator was 0.69 eV off for electrons, against 0.64, and 0.87 for holes, against 0.92. Without silica, both were about twice as far off as predicting no change. Against internal photoemission, the conduction edges of insulators other than silica lay 0.5 eV too low on silicon, on average, and 0.5 eV too high on germanium. Barriers for holes were 0.7 eV too high on average, and Al₂O₃'s and HfO₂'s on silicon 0.9 to 2.3 eV too high. Nine of the alloy channels weren't compared, SiGe among them. The channel's gap, which the barrier for electrons subtracts, is unchecked, as are the density, the permittivity and the bonds.", "properties": {}}, "known_limit": "Where our DFT code holds a lanthanide's 4f shell in the core, it uses pslibrary's PAW files with an added f projector. That projector was set by agreement with VASP, so a repeat in VASP isn't wholly independent.", "caveats": ["The potential feels no long-range field, and it sets where the ions near the interface end up, and so the interface's dipole. Melting eight pairs again in r²SCAN moved their mean barriers by up to 0.7 eV, and the standard errors leave that out.", "A stack has a gap if r²SCAN gives it over 0.3 eV at its one k-point. The others are averaged in, and the mean is unsound if they are the majority.", "The learned potential treated Tm as Lu. DFT has Tm with its 4f shell in the core, so the edges leave out any 4f levels.", "By our own rule, a cell is partly crystallised if its cations' strongest Bragg peak is over half a perfect crystal's. Glassy ones have 0.15 to 0.4 of it, and some lie between.", "The hybrid's gaps of these glasses can miss those of real films by about 2 eV either way. Silica's is 9.9 eV against a measured 8.9 (Afanas'ev and Stesmans, 2000)."], "this_stack": {"electron_barrier_ev": 2.988, "hole_barrier_ev": 2.051, "r2scan_gap_at_one_k_point_ev": 0.615}, "mean_of_all_stacks": {"electron_barrier_ev": 2.851, "hole_barrier_ev": 2.188, "percent_with_a_gap": 70.0}, "partly_crystallised": false, "strongest_bragg_peak_of_the_cations": 0.169, "mean_atom_of_the_channel_faces": {"bonds_to_insulator_anions": 2.062, "bonds_to_insulator_cations": 0.0, "bonds_along_the_face": 0.0, "share_with_under_four_bonds": 0.0}, "largest_force_left_ev_angstrom": 0.382, "quench_ps": 13.8, "structure_from_learned_potential": {"lattice_angstrom": [[11.361, 0.0, 0.0], [0.0, 11.361, 0.0], [0.0, 0.0, 30.87]], "sites_fractional": [["Ge", 0.0253, 0.0098, 0.4652], ["Ge", 0.251, 0.2628, 0.4642], ["Ge", 0.0296, 0.5272, 0.4644], ["Ge", 0.2422, 0.7383, 0.4665], ["Ge", 0.5245, 0.0474, 0.4661], ["Ge", 0.7561, 0.2311, 0.4427], ["Ge", 0.5141, 0.458, 0.4566], ["Ge", 0.7252, 0.702, 0.4668], ["Ge", 0.1258, 0.3808, 0.4158], ["Ge", 0.371, 0.1269, 0.4158], ["Ge", 0.1358, 0.8739, 0.4171], ["Ge", 0.3795, 0.6113, 0.4213], ["Ge", 0.633, 0.3659, 0.4027], ["Ge", 0.888, 0.0966, 0.4103], ["Ge", 0.6222, 0.8726, 0.4255], ["Ge", 0.8789, 0.6228, 0.4172], ["Ge", 0.0007, 0.2483, 0.3697], ["Ge", 0.2516, 0.9988, 0.369], ["Ge", 0.0012, 0.7537, 0.3709], ["Ge", 0.2526, 0.5027, 0.3697], ["Ge", 0.4934, 0.2447, 0.3656], ["Ge", 0.7429, 0.9861, 0.3697], ["Ge", 0.4968, 0.7486, 0.374], ["Ge", 0.7576, 0.505, 0.3666], ["Ge", 0.125, 0.125, 0.322], ["Ge", 0.375, 0.375, 0.322], ["Ge", 0.125, 0.625, 0.322], ["Ge", 0.375, 0.875, 0.322], ["Ge", 0.625, 0.125, 0.322], ["Ge", 0.875, 0.375, 0.322], ["Ge", 0.625, 0.625, 0.322], ["Ge", 0.875, 0.875, 0.322], ["Ge", 0.0, 0.0, 0.276], ["Ge", 0.25, 0.25, 0.276], ["Ge", 0.0, 0.5, 0.276], ["Ge", 0.25, 0.75, 0.276], ["Ge", 0.5, 0.0, 0.276], ["Ge", 0.75, 0.25, 0.276], ["Ge", 0.5, 0.5, 0.276], ["Ge", 0.75, 0.75, 0.276], ["Ge", 0.125, 0.375, 0.23], ["Ge", 0.375, 0.125, 0.23], ["Ge", 0.125, 0.875, 0.23], ["Ge", 0.375, 0.625, 0.23], ["Ge", 0.625, 0.375, 0.23], ["Ge", 0.875, 0.125, 0.23], ["Ge", 0.625, 0.875, 0.23], ["Ge", 0.875, 0.625, 0.23], ["Ge", 0.0, 0.25, 0.184], ["Ge", 0.25, 0.0, 0.184], ["Ge", 0.0, 0.75, 0.184], ["Ge", 0.25, 0.5, 0.184], ["Ge", 0.5, 0.25, 0.184], ["Ge", 0.75, 0.0, 0.184], ["Ge", 0.5, 0.75, 0.184], ["Ge", 0.75, 0.5, 0.184], ["Ge", 0.125, 0.125, 0.138], ["Ge", 0.375, 0.375, 0.138], ["Ge", 0.125, 0.625, 0.138], ["Ge", 0.375, 0.875, 0.138], ["Ge", 0.625, 0.125, 0.138], ["Ge", 0.875, 0.375, 0.138], ["Ge", 0.625, 0.625, 0.138], ["Ge", 0.875, 0.875, 0.138], ["Ge", 0.9972, 0.0078, 0.089], ["Ge", 0.2496, 0.2517, 0.0912], ["Ge", 0.9961, 0.5049, 0.0959], ["Ge", 0.2427, 0.7591, 0.0928], ["Ge", 0.4935, 0.0063, 0.0934], ["Ge", 0.7476, 0.2522, 0.0897], ["Ge", 0.4986, 0.502, 0.0889], ["Ge", 0.7425, 0.7559, 0.093], ["Ge", 0.1154, 0.38, 0.0515], ["Ge", 0.3819, 0.1345, 0.0446], ["Ge", 0.1388, 0.8993, 0.0434], ["Ge", 0.3571, 0.6267, 0.0481], ["Ge", 0.6299, 0.3809, 0.0408], ["Ge", 0.8682, 0.1283, 0.0406], ["Ge", 0.61, 0.8769, 0.0486], ["Ge", 0.8732, 0.6311, 0.052], ["Ge", 0.9888, 0.2771, 0.0015], ["Ge", 0.2854, 0.0065, 0.9905], ["Ge", 0.0104, 0.753, 0.0122], ["Ge", 0.2148, 0.5168, 0.0032], ["Ge", 0.5194, 0.2406, 0.9948], ["Ge", 0.7146, 0.0108, 0.0001], ["Ge", 0.4599, 0.7713, 0.0051], ["Ge", 0.7827, 0.495, 0.0008], ["Tm", 0.48, 0.5676, 0.8118], ["Tm", 0.4367, 0.8886, 0.5559], ["O", 0.063, 0.2996, 0.5905], ["O", 0.9915, 0.2149, 0.6725], ["O", 0.9932, 0.4745, 0.5174], ["O", 0.2384, 0.2883, 0.5237], ["Tm", 0.4244, 0.6207, 0.6139], ["Tm", 0.4385, 0.2715, 0.5339], ["O", 0.9361, 0.3203, 0.8633], ["O", 0.3953, 0.8947, 0.9751], ["O", 0.9887, 0.4001, 0.7834], ["O", 0.8482, 0.7935, 0.5968], ["O", 0.6234, 0.5758, 0.6179], ["O", 0.1352, 0.5528, 0.7113], ["Tm", 0.8032, 0.3649, 0.8062], ["O", 0.7557, 0.1986, 0.8368], ["Tm", 0.3154, 0.4884, 0.7011], ["Tm", 0.8915, 0.9082, 0.9047], ["O", 0.8927, 0.3919, 0.9772], ["O", 0.0131, 0.7981, 0.8743], ["O", 0.9623, 0.7953, 0.9603], ["Tm", 0.3953, 0.6911, 0.8974], ["Tm", 0.8798, 0.8657, 0.6651], ["O", 0.4415, 0.2947, 0.9497], ["O", 0.0078, 0.5451, 0.885], ["O", 0.5789, 0.3914, 0.5078], ["O", 0.9505, 0.6936, 0.6848], ["O", 0.1095, 0.0262, 0.8281], ["O", 0.4819, 0.0599, 0.6647], ["O", 0.5123, 0.1863, 0.7461], ["O", 0.2799, 0.1351, 0.7669], ["O", 0.0953, 0.2311, 0.9655], ["O", 0.7952, 0.7803, 0.7884], ["O", 0.7914, 0.5238, 0.8432], ["Tm", 0.8047, 0.5809, 0.6711], ["O", 0.1078, 0.6341, 0.9921], ["Tm", 0.8928, 0.3385, 0.6219], ["O", 0.7438, 0.4092, 0.5774], ["O", 0.4436, 0.1859, 0.8624], ["O", 0.4169, 0.4844, 0.7587], ["Tm", 0.6286, 0.5505, 0.5436], ["O", 0.1983, 0.7725, 0.6718], ["Tm", 0.1309, 0.0331, 0.7485], ["O", 0.6285, 0.9467, 0.5737], ["Tm", 0.5728, 0.6992, 0.7163], ["O", 0.4359, 0.6244, 0.6811], ["O", 0.1171, 0.6496, 0.4844], ["Tm", 0.0471, 0.3852, 0.7191], ["Tm", 0.7195, 0.2662, 0.536], ["O", 0.8694, 0.1781, 0.5611], ["O", 0.219, 0.8661, 0.7674], ["O", 0.4354, 0.4276, 0.5792], ["O", 0.6201, 0.0322, 0.8758], ["O", 0.581, 0.374, 0.816], ["Tm", 0.4053, 0.8522, 0.7881], ["O", 0.0917, 0.7124, 0.5805], ["O", 0.2201, 0.3253, 0.71], ["Tm", 0.079, 0.4189, 0.8415], ["Tm", 0.1719, 0.828, 0.8372], ["Tm", 0.4511, 0.9963, 0.8986], ["O", 0.2546, 0.5267, 0.6292], ["O", 0.952, 0.1204, 0.7666], ["Tm", 0.8264, 0.1844, 0.7058], ["O", 0.5355, 0.815, 0.8893], ["O", 0.7167, 0.2503, 0.6513], ["Tm", 0.6254, 0.0862, 0.6218], ["Tm", 0.5235, 0.3565, 0.885], ["O", 0.4597, 0.5253, 0.8793], ["Tm", 0.5655, 0.0158, 0.7242], ["Tm", 0.5848, 0.3754, 0.6253], ["Tm", 0.8629, 0.9452, 0.7684], ["O", 0.9347, 0.5345, 0.6142], ["O", 0.2184, 0.0488, 0.6856], ["Tm", 0.3347, 0.8989, 0.6625], ["O", 0.8425, 0.9691, 0.8375], ["Tm", 0.3504, 0.1973, 0.6975], ["O", 0.5551, 0.7263, 0.7884], ["Tm", 0.9351, 0.6364, 0.5586], ["Tm", 0.24, 0.3725, 0.5916], ["Tm", 0.1215, 0.1306, 0.6336], ["Tm", 0.898, 0.6807, 0.8321], ["Tm", 0.9481, 0.1302, 0.8396], ["O", 0.4557, 0.8635, 0.7205], ["O", 0.4506, 0.0626, 0.5166], ["O", 0.9899, 0.9399, 0.5156], ["O", 0.0644, 0.6936, 0.7999], ["Tm", 0.8655, 0.9833, 0.5723], ["O", 0.2825, 0.8186, 0.5138], ["O", 0.6214, 0.1239, 0.9726], ["O", 0.0933, 0.1439, 0.4829], ["O", 0.2841, 0.2284, 0.6261], ["Tm", 0.5812, 0.1626, 0.8124], ["O", 0.4659, 0.3573, 0.6792], ["Tm", 0.0984, 0.7381, 0.7335], ["O", 0.1978, 0.2874, 0.8656], ["O", 0.505, 0.6826, 0.9615], ["Tm", 0.7335, 0.1543, 0.9044], ["O", 0.7112, 0.768, 0.6734], ["O", 0.886, 0.416, 0.6853], ["O", 0.3966, 0.3418, 0.4688], ["O", 0.6121, 0.5922, 0.4725], ["O", 0.7587, 0.5764, 0.9526], ["O", 0.5741, 0.2233, 0.5788], ["O", 0.2359, 0.4661, 0.9505], ["O", 0.3411, 0.9535, 0.8469], ["Tm", 0.6668, 0.8598, 0.8338], ["O", 0.6686, 0.5351, 0.7181], ["Tm", 0.6539, 0.7774, 0.6044], ["Tm", 0.5707, 0.3763, 0.7382], ["O", 0.904, 0.0924, 0.9092], ["Tm", 0.1004, 0.6324, 0.6436], ["O", 0.2879, 0.9458, 0.5935], ["O", 0.6481, 0.1511, 0.4789], ["O", 0.7764, 0.765, 0.8816], ["O", 0.4655, 0.8091, 0.6228], ["O", 0.2304, 0.761, 0.905], ["Tm", 0.2705, 0.1303, 0.8322], ["Tm", 0.2472, 0.2778, 0.9317], ["Tm", 0.0088, 0.2758, 0.5239], ["O", 0.56, 0.9776, 0.793], ["O", 0.995, 0.9024, 0.7235], ["O", 0.7393, 0.9157, 0.9553], ["O", 0.3445, 0.7019, 0.8284], ["O", 0.0283, 0.9795, 0.6062], ["O", 0.8418, 0.3025, 0.4835], ["O", 0.6903, 0.3353, 0.9127], ["O", 0.7707, 0.6757, 0.5226], ["Tm", 0.6709, 0.7435, 0.9349], ["O", 0.5184, 0.7013, 0.5546], ["O", 0.7948, 0.0156, 0.6355], ["Tm", 0.8418, 0.4496, 0.9028], ["Tm", 0.1394, 0.8789, 0.5613], ["Tm", 0.0791, 0.6797, 0.9221], ["O", 0.7352, 0.2864, 0.7504], ["O", 0.7498, 0.0135, 0.7216], ["O", 0.298, 0.0812, 0.94]]}, "structure_after_r2scan": {"lattice_angstrom": [[11.361, 0.0, 0.0], [0.0, 11.361, 0.0], [0.0, 0.0, 30.87]], "sites_fractional": [["Ge", 0.0161, 0.9996, 0.4642], ["Ge", 0.2545, 0.2758, 0.4593], ["Ge", 0.0281, 0.5293, 0.4621], ["Ge", 0.245, 0.7395, 0.4635], ["Ge", 0.5239, 0.0538, 0.4643], ["Ge", 0.7585, 0.2304, 0.4406], ["Ge", 0.5159, 0.4509, 0.4568], ["Ge", 0.721, 0.7032, 0.4648], ["Ge", 0.122, 0.384, 0.4128], ["Ge", 0.3696, 0.1293, 0.4153], ["Ge", 0.1357, 0.8735, 0.4157], ["Ge", 0.3824, 0.6084, 0.4218], ["Ge", 0.6334, 0.3646, 0.402], ["Ge", 0.8865, 0.0936, 0.4086], ["Ge", 0.6191, 0.8735, 0.4256], ["Ge", 0.8764, 0.6262, 0.4166], ["Ge", 0.9996, 0.247, 0.3686], ["Ge", 0.2519, 0.9999, 0.3681], ["Ge", 0.001, 0.7536, 0.3697], ["Ge", 0.2536, 0.5045, 0.3685], ["Ge", 0.4927, 0.2443, 0.3647], ["Ge", 0.7402, 0.9855, 0.3685], ["Ge", 0.4968, 0.7471, 0.3734], ["Ge", 0.7572, 0.5055, 0.3661], ["Ge", 0.125, 0.125, 0.322], ["Ge", 0.375, 0.375, 0.322], ["Ge", 0.125, 0.625, 0.322], ["Ge", 0.375, 0.875, 0.322], ["Ge", 0.625, 0.125, 0.322], ["Ge", 0.875, 0.375, 0.322], ["Ge", 0.625, 0.625, 0.322], ["Ge", 0.875, 0.875, 0.322], ["Ge", 0.0, 0.0, 0.276], ["Ge", 0.25, 0.25, 0.276], ["Ge", 0.0, 0.5, 0.276], ["Ge", 0.25, 0.75, 0.276], ["Ge", 0.5, 0.0, 0.276], ["Ge", 0.75, 0.25, 0.276], ["Ge", 0.5, 0.5, 0.276], ["Ge", 0.75, 0.75, 0.276], ["Ge", 0.125, 0.375, 0.23], ["Ge", 0.375, 0.125, 0.23], ["Ge", 0.125, 0.875, 0.23], ["Ge", 0.375, 0.625, 0.23], ["Ge", 0.625, 0.375, 0.23], ["Ge", 0.875, 0.125, 0.23], ["Ge", 0.625, 0.875, 0.23], ["Ge", 0.875, 0.625, 0.23], ["Ge", 0.0, 0.25, 0.184], ["Ge", 0.25, 0.0, 0.184], ["Ge", 0.0, 0.75, 0.184], ["Ge", 0.25, 0.5, 0.184], ["Ge", 0.5, 0.25, 0.184], ["Ge", 0.75, 0.0, 0.184], ["Ge", 0.5, 0.75, 0.184], ["Ge", 0.75, 0.5, 0.184], ["Ge", 0.125, 0.125, 0.138], ["Ge", 0.375, 0.375, 0.138], ["Ge", 0.125, 0.625, 0.138], ["Ge", 0.375, 0.875, 0.138], ["Ge", 0.625, 0.125, 0.138], ["Ge", 0.875, 0.375, 0.138], ["Ge", 0.625, 0.625, 0.138], ["Ge", 0.875, 0.875, 0.138], ["Ge", 0.0004, 0.0046, 0.089], ["Ge", 0.2523, 0.2484, 0.0917], ["Ge", 0.9992, 0.5017, 0.0959], ["Ge", 0.2453, 0.7561, 0.0927], ["Ge", 0.4964, 0.0022, 0.093], ["Ge", 0.75, 0.249, 0.0896], ["Ge", 0.5022, 0.4988, 0.0894], ["Ge", 0.7456, 0.7519, 0.0933], ["Ge", 0.119, 0.3751, 0.0514], ["Ge", 0.3835, 0.1299, 0.0439], ["Ge", 0.1393, 0.8921, 0.0422], ["Ge", 0.3608, 0.6217, 0.0484], ["Ge", 0.6314, 0.3753, 0.0403], ["Ge", 0.8706, 0.1237, 0.0401], ["Ge", 0.6134, 0.8706, 0.048], ["Ge", 0.8735, 0.6244, 0.0516], ["Ge", 0.9925, 0.272, 0.0014], ["Ge", 0.2927, 0.9978, 0.9901], ["Ge", 0.0124, 0.743, 0.0124], ["Ge", 0.22, 0.5111, 0.0033], ["Ge", 0.5236, 0.2322, 0.9941], ["Ge", 0.717, 0.0047, 0.9999], ["Ge", 0.4649, 0.7628, 0.0047], ["Ge", 0.7852, 0.4865, 0.0001], ["Tm", 0.4828, 0.548, 0.8096], ["Tm", 0.4492, 0.8937, 0.5544], ["O", 0.0606, 0.3046, 0.5881], ["O", 0.9935, 0.2142, 0.6701], ["O", 0.9954, 0.4786, 0.515], ["O", 0.2092, 0.3031, 0.514], ["Tm", 0.4117, 0.6294, 0.6039], ["Tm", 0.4272, 0.2661, 0.5434], ["O", 0.9473, 0.3084, 0.8611], ["O", 0.4021, 0.8869, 0.9742], ["O", 0.0028, 0.3883, 0.7812], ["O", 0.8541, 0.8045, 0.5997], ["O", 0.6491, 0.5899, 0.6122], ["O", 0.1482, 0.5399, 0.7078], ["Tm", 0.8194, 0.3466, 0.8044], ["O", 0.7625, 0.1834, 0.8359], ["Tm", 0.3236, 0.4693, 0.6908], ["Tm", 0.903, 0.8955, 0.9052], ["O", 0.8963, 0.3855, 0.9774], ["O", 0.0225, 0.7828, 0.8745], ["O", 0.9633, 0.7782, 0.9602], ["Tm", 0.4022, 0.6691, 0.898], ["Tm", 0.8684, 0.8637, 0.6722], ["O", 0.4472, 0.2846, 0.9487], ["O", 0.013, 0.5318, 0.8843], ["O", 0.5829, 0.3901, 0.5059], ["O", 0.9559, 0.6939, 0.6839], ["O", 0.1185, 0.0115, 0.8274], ["O", 0.4872, 0.0475, 0.6667], ["O", 0.5323, 0.1589, 0.7448], ["O", 0.2812, 0.1414, 0.7671], ["O", 0.0968, 0.2323, 0.9638], ["O", 0.8068, 0.7661, 0.7903], ["O", 0.7977, 0.505, 0.8419], ["Tm", 0.8125, 0.5832, 0.6634], ["O", 0.1116, 0.6257, 0.9933], ["Tm", 0.892, 0.339, 0.6194], ["O", 0.7431, 0.4067, 0.5766], ["O", 0.4507, 0.1683, 0.8624], ["O", 0.4396, 0.4936, 0.7478], ["Tm", 0.6284, 0.5497, 0.5424], ["O", 0.2085, 0.7637, 0.671], ["Tm", 0.1384, 0.0231, 0.7477], ["O", 0.6336, 0.9574, 0.5749], ["Tm", 0.564, 0.6626, 0.7125], ["O", 0.4499, 0.5904, 0.6666], ["O", 0.1196, 0.6506, 0.48], ["Tm", 0.0543, 0.3734, 0.7144], ["Tm", 0.7119, 0.2662, 0.535], ["O", 0.8655, 0.182, 0.5596], ["O", 0.2278, 0.8561, 0.7669], ["O", 0.4534, 0.4517, 0.576], ["O", 0.6232, 0.0133, 0.8734], ["O", 0.5791, 0.3561, 0.8116], ["Tm", 0.413, 0.8306, 0.7872], ["O", 0.0985, 0.7245, 0.5782], ["O", 0.2217, 0.3023, 0.6885], ["Tm", 0.0896, 0.4093, 0.84], ["Tm", 0.181, 0.8143, 0.8372], ["Tm", 0.4566, 0.9774, 0.8987], ["O", 0.2508, 0.5294, 0.6224], ["O", 0.9634, 0.1093, 0.7674], ["Tm", 0.8351, 0.1634, 0.7017], ["O", 0.5426, 0.7953, 0.8893], ["O", 0.722, 0.2557, 0.6519], ["Tm", 0.6277, 0.0969, 0.624], ["Tm", 0.533, 0.3376, 0.8824], ["O", 0.4579, 0.5017, 0.8777], ["Tm", 0.5816, 0.9792, 0.7222], ["Tm", 0.5916, 0.3997, 0.6304], ["Tm", 0.8788, 0.9316, 0.7727], ["O", 0.9371, 0.545, 0.6078], ["O", 0.2309, 0.0476, 0.6839], ["Tm", 0.3399, 0.8938, 0.6609], ["O", 0.8486, 0.9588, 0.8407], ["Tm", 0.3674, 0.1781, 0.7036], ["O", 0.5636, 0.7025, 0.7866], ["Tm", 0.9383, 0.6559, 0.5553], ["Tm", 0.2204, 0.3913, 0.5787], ["Tm", 0.1438, 0.1533, 0.6327], ["Tm", 0.9083, 0.6631, 0.8331], ["Tm", 0.9608, 0.1188, 0.8413], ["O", 0.4576, 0.836, 0.7183], ["O", 0.4534, 0.0687, 0.515], ["O", 0.9812, 0.9258, 0.5138], ["O", 0.0748, 0.6799, 0.7997], ["Tm", 0.8761, 0.9934, 0.5759], ["O", 0.2873, 0.8236, 0.5093], ["O", 0.6217, 0.1148, 0.9722], ["O", 0.079, 0.1333, 0.4813], ["O", 0.3013, 0.2387, 0.5969], ["Tm", 0.5894, 0.1375, 0.8123], ["O", 0.4693, 0.3314, 0.6794], ["Tm", 0.1086, 0.7253, 0.7329], ["O", 0.207, 0.2762, 0.8656], ["O", 0.5111, 0.6713, 0.9622], ["Tm", 0.7403, 0.1319, 0.9038], ["O", 0.7049, 0.763, 0.6756], ["O", 0.9072, 0.4294, 0.6798], ["O", 0.3963, 0.343, 0.4716], ["O", 0.6113, 0.5919, 0.4687], ["O", 0.7596, 0.5624, 0.9513], ["O", 0.5727, 0.2299, 0.5813], ["O", 0.2422, 0.464, 0.9501], ["O", 0.3506, 0.9391, 0.8454], ["Tm", 0.6736, 0.8388, 0.8339], ["O", 0.6649, 0.5023, 0.6994], ["Tm", 0.6578, 0.7806, 0.6042], ["Tm", 0.5856, 0.3538, 0.7356], ["O", 0.9159, 0.082, 0.91], ["Tm", 0.1002, 0.6338, 0.641], ["O", 0.2999, 0.9424, 0.5916], ["O", 0.6505, 0.149, 0.475], ["O", 0.7853, 0.7506, 0.883], ["O", 0.4714, 0.8088, 0.6208], ["O", 0.2398, 0.7473, 0.9054], ["Tm", 0.2779, 0.118, 0.833], ["Tm", 0.2534, 0.2709, 0.9317], ["Tm", 0.0044, 0.2729, 0.5206], ["O", 0.5691, 0.9532, 0.7907], ["O", 0.0067, 0.8924, 0.7249], ["O", 0.7444, 0.9158, 0.9536], ["O", 0.3506, 0.6845, 0.8285], ["O", 0.0502, 0.0134, 0.5982], ["O", 0.8393, 0.3033, 0.4815], ["O", 0.6994, 0.3153, 0.9114], ["O", 0.7708, 0.6841, 0.5195], ["Tm", 0.6788, 0.736, 0.9363], ["O", 0.5233, 0.7109, 0.5496], ["O", 0.8039, 0.0263, 0.6397], ["Tm", 0.8479, 0.4328, 0.9023], ["Tm", 0.1485, 0.8916, 0.5583], ["Tm", 0.0878, 0.6641, 0.9227], ["O", 0.7557, 0.2786, 0.7462], ["O", 0.7685, 0.9866, 0.7221], ["O", 0.2987, 0.0717, 0.9397]]}, "definitions": "The barrier for holes is the channel's valence edge less the insulator's, and that for electrons is the insulator's conduction edge less the channel's. By our own rule, the glass's valence edge passes over one filled level for every 20 anions, which in oxides usually puts it 0.2 to 0.7 eV under the highest, and with nitrogen can put it further. Its conduction edge passes over up to as many empty levels that are spread over fewer than ten atoms.", "run_times": ["r²SCAN and HSE06 on the channel's crystal in our DFT code (8 atoms): 44 s on 16 vCPUs (Intel Xeon).", "melt, quench and vibrations of the glass with PET-MAD, 6 runs (100 atoms): 1,040 to 2,305 s each on 4 vCPUs (AMD EPYC, Intel Xeon).", "r²SCAN relaxation of the glass in our DFT code, 6 runs (100 atoms): 101 to 878 s each on 16 vCPUs (AMD EPYC, Intel Xeon).", "levels of the glass in our DFT code, once with HSE06 and twice with dielectric-dependent PBE0, 6 runs (100 atoms): 205 to 472 s each on 16 vCPUs (AMD EPYC, Intel Xeon).", "melt and quench of the insulator on the channel with PET-MAD, 10 runs (224 atoms): 581 to 1,206 s each on 16 vCPUs (Intel Xeon).", "r²SCAN relaxation of the stack in our DFT code, 10 runs (224 atoms): 306 to 736 s each on 16 vCPUs (AMD EPYC, Intel Xeon)."]}